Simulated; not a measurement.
{"formula": "PN4H8I", "space_group": "P4/nbm", "property": "band gap under pressure", "method": {"name": "r²SCAN+rVV10, from cells of slightly less and more volume with the shape and atoms relaxed, at 0 K", "program": "dft", "known_error": "In our tests of r²SCAN on nine mostly stiff crystals without moments, the gap's dE/d ln V was on average 1.0 eV from the measured one and its dE/dP 7 meV per GPa, though a soft crystal's error per GPa can be many times that."}, "notes": ["Its molecules, chains or layers are only weakly bound to one another, so the modulus, and any slope per GPa, is rough.", "The slopes leave out spin–orbit coupling, which can change them.", "The remaining notes are on the crystal's structure and ground state.", "In a crystal of molecules, the gap in r²SCAN+rVV10 was typically 35 to 45% narrower than by G₀W₀ in our tests.", "With spin–orbit coupling a gap in r²SCAN+rVV10 is usually too narrow, so it needn't be nearer the real one than the gap without."], "caution": "Some of these results are doubtful; see the notes after them.", "values": {"gap_slope_with_pressure_meV_per_GPa": 52.1, "gap_slope_with_log_volume_eV": -0.57, "least_direct_gap_slope_with_log_volume_eV": -0.57, "hydrostatic_bulk_modulus_GPa": 10.8}, "structure": {"origin_choice": 2, "cell": {"a": 8.508, "c": 4.63}, "sites": [["P", "2c", 0.75, 0.25, 0], ["N", "8m", 0.1298, 0.8702, 0.1581], ["H", "16n", 0.0259, 0.6684, 0.7615], ["I", "2b", 0.25, 0.25, 0.5]], "relaxed_in": "r²SCAN+rVV10", "starting_structure": "a measured one from the Crystallography Open Database"}, "ground_state": {"method": "r²SCAN+rVV10", "program": "dft", "energy_above_hull_meV_per_atom": 11, "band_gap_eV": 4.51, "band_gap_with_spin_orbit_eV": 4.38, "magnetic_order": "none"}, "notes_on_the_results": {"notes": ["With 2% less and more volume (steps of 0.02 in ln V), and the shape and atoms relaxed, the pressure changes by +0.24 and −0.20 GPa, which is a bulk modulus of 10.8 GPa. Each 1% of volume changes a by 0.06% and c by 0.88%.", "The r²SCAN+rVV10 gap changes by +9 meV when squeezed and by −14 meV when stretched, so dE/d ln V is −0.57 eV and dE/dP is 52.1 meV per GPa.", "The gap stays direct, so the least direct gap has nearly the same slope.", "A slope of under 1 eV in the volume is within the method's error, so even its sign is unsure."]}, "run_times": {"this_property": ["r²SCAN+rVV10 relaxation in a fixed cell, 5 runs (28 atoms, 108 k-points): from 6 s (3 steps) to 14 s (5 steps) on 16 vCPUs, summing to 51 s.", "r²SCAN+rVV10 single point with band energies, 3 runs (28 atoms): from 4 s (45 k-points, bands at 31 k-points) to 10 s (24 k-points, bands at 30 k-points) on 16 vCPUs, summing to 23 s.", "Together these used 20 vCPU-minutes."]}}